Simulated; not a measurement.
{"material": "amorphous SiO₂/largely crystalline HfO₂ with an oxide layer of Mg", "family": "dipole layers between amorphous silica and largely crystalline hafnia", "design": {"dopant": "Mg", "codopant": null, "share": 50}, "added_cations_1e14_per_cm2": {"Mg": 7.26}, "method": "Learned potentials made this structure. NEP89 quenched the two films, and PET-MAD relaxed them, and then, with every mass set to 25 u, melted the middle of the stack at 5000 K, held it at 3200 K for 4.5 ps, cooled it to 1400 K in 9 ps and then to 100 K, and relaxed it. r²SCAN at 500 eV (PAW, Γ point, dipole correction) then relaxed it for up to 12 steps, towards 0.12 eV/Å. Atoms tagged 0 stayed where the potentials put them, and those tagged 2 moved as one body. A threshold shift is the vacuum step of a blank, which is the same stack with a layer of HfO₂, less this stack's.", "check_against_measurements": "This method missed its check: for six elements, differences between mean shifts were 0.32 V off, where 0.25 was allowed and predicting no change gives 0.44. That supports a large change's direction, and not its size. The other quantities are unchecked.", "limits": "There is no silicon channel, gate metal or fixed charge, and the layer was put at the interface by hand. The potentials have no explicit long-range electrostatics. PET-MAD's energies favour large dipoles more than r²SCAN's do, so it probably exaggerates differences between layers. The slab's free faces can set its gap.", "note": "This is one small glass. Its step scatters by about 0.8 V from glass to glass, so only the mean of many is a prediction. A state's shares are as the DFT code divides it among the atoms, and another division would give other shares.", "caution": "Some of these results are doubtful; see the notes after them.", "zero_of_the_shifts": "The blank only adds HfO₂ to HfO₂, which should shift nothing, yet its vacuum step lies 0.26 ± 0.05 V from that of the stack with no layer, for an unknown cause. So the zero of these shifts is unsure by about that much, and those from the blank were mostly more negative than the measured ones.", "threshold_shift_of_all_cells_V": {"mean": -0.404, "standard_error": 0.085, "cells": 128, "mean_from_the_stack_with_no_layer": -0.139}, "r2SCAN": {"vacuum_step_hafnia_less_silica_eV": -1.453, "slab_gap_eV": 4.184, "highest_filled_state_shares": {"Si": 0.04, "O": 0.95, "Hf": 0.0, "Mg": 0.01}, "lowest_empty_state_shares": {"Si": 0.0, "O": 0.4, "Hf": 0.59, "Mg": 0.0}, "threshold_shift_V": -0.629, "largest_force_left_eV_per_angstrom": 0.113, "dopants": {"Mg": {"effective_coordination_number": 4.27, "oxygen_bond_angstrom": 2.032, "share_of_its_oxygens_on_Si": 0.59, "share_of_its_oxygens_on_Hf": 0.45}}, "Si_O_Si_bridges": 42, "oxygens_on_one_Si": 12, "O_O_bonds": 0}, "structure_from_the_learned_potentials": {"cell_angstrom": [10.5, 10.5, 28.0], "elements": "Si Si Si O O Si O Si O O O O O Si O Si O Si O O O Si O O Si O O O O O Si Si Si O Si Si O Si O O O O Si O Si O O O O O Si Si O O O Si Si O O O Si O O Si O O O O O O O O Hf O O O Hf O O O O O O O O O O O Hf Hf O O O O Hf O Hf Hf Hf Hf Hf O O O O Hf O Hf O Hf Hf O O O O Hf O O Hf O Hf Hf Hf O O Hf Hf O Hf Hf O O O O Hf O O O O O O O O O O Mg Mg O Mg Mg O O O Mg Mg O O Mg O Mg", "tags": "1000001001111010101000100000111111001100000110100011111111101111011010001222122122122221111112211121212112121222112111222112211122122121112212211111111111111111", "positions_angstrom": [[6.582, 4.647, 13.055], [4.351, 6.326, 8.897], [2.448, 8.462, 8.049], [2.838, 4.144, 6.208], [7.627, 9.33, 5.351], [5.653, 1.527, 7.798], [5.125, 0.81, 9.097], [7.677, 0.293, 6.045], [6.146, 0.677, 6.478], [3.702, 3.378, 11.331], [9.544, 5.97, 12.229], [3.995, 6.039, 10.483], [5.053, 5.09, 12.753], [7.079, 5.138, 6.151], [6.069, 1.126, 12.251], [1.261, 4.443, 6.458], [1.312, 3.457, 10.453], [0.442, 7.311, 6.399], [4.504, 9.806, 10.977], [1.574, 8.473, 6.665], [0.241, 3.421, 5.657], [9.214, 2.897, 5.974], [6.778, 3.16, 13.821], [8.537, 1.519, 5.314], [8.112, 7.9, 5.981], [5.745, 7.101, 8.739], [7.882, 7.853, 7.602], [10.353, 6.924, 7.85], [9.443, 4.336, 10.021], [2.428, 8.705, 15.626], [0.1, 7.586, 9.321], [8.812, 9.984, 10.569], [8.641, 5.347, 11.037], [0.647, 6.202, 10.138], [7.291, 6.694, 8.591], [4.309, 4.074, 6.887], [6.051, 9.168, 12.994], [6.003, 10.08, 11.664], [3.362, 9.729, 8.396], [4.557, 2.524, 7.199], [8.149, 4.062, 5.589], [8.451, 0.153, 7.463], [8.473, 1.536, 8.331], [9.501, 8.638, 9.839], [3.84, 0.093, 9.7], [7.405, 5.312, 7.743], [1.458, 8.456, 9.322], [3.285, 7.091, 7.963], [7.002, 2.208, 8.401], [9.685, 7.836, 5.546], [3.734, 4.974, 11.75], [6.434, 1.527, 13.784], [8.004, 6.478, 10.02], [7.406, 4.509, 11.673], [7.858, 0.864, 14.306], [1.329, 1.173, 13.919], [1.569, 8.603, 14.254], [9.042, 0.91, 9.737], [9.36, 10.033, 12.035], [4.376, 4.826, 8.321], [2.389, 2.433, 11.12], [7.242, 5.716, 14.051], [2.73, 1.18, 10.136], [0.495, 4.564, 9.618], [0.984, 4.418, 8.078], [2.547, 8.244, 13.022], [2.414, 5.351, 12.534], [9.368, 2.627, 7.571], [1.837, 1.72, 12.475], [7.318, 6.586, 5.416], [1.026, 5.926, 5.821], [5.529, 4.662, 5.961], [1.154, 9.919, 18.569], [3.793, 6.434, 20.863], [6.28, 1.188, 22.622], [3.793, 9.933, 20.865], [6.469, 2.886, 18.519], [6.322, 6.434, 20.665], [1.075, 6.43, 20.686], [5.167, 4.662, 19.043], [6.279, 4.685, 22.62], [3.48, 1.18, 22.683], [7.919, 2.81, 16.813], [8.72, 8.182, 22.686], [1.034, 4.68, 22.643], [6.28, 8.19, 22.615], [9.049, 2.927, 20.871], [5.192, 8.163, 15.272], [6.239, 9.989, 18.529], [3.889, 8.051, 16.915], [5.129, 8.135, 18.874], [10.438, 4.692, 18.949], [7.544, 10.178, 16.935], [6.322, 9.941, 20.661], [2.331, 6.431, 22.266], [2.403, 8.368, 18.432], [1.271, 6.511, 18.531], [9.152, 4.707, 17.299], [10.167, 1.179, 21.166], [9.002, 1.16, 17.511], [7.572, 9.932, 22.25], [10.318, 6.538, 17.118], [1.076, 9.932, 20.685], [5.185, 1.233, 19.022], [10.418, 8.2, 19.037], [2.331, 2.929, 22.266], [7.688, 1.225, 18.943], [10.164, 4.678, 21.168], [4.653, 10.054, 17.097], [7.572, 6.432, 22.253], [2.331, 9.931, 22.266], [9.049, 9.93, 20.869], [8.317, 8.322, 15.17], [5.009, 2.989, 17.011], [6.324, 2.93, 20.663], [1.34, 2.895, 18.541], [2.443, 4.644, 18.936], [5.365, 1.029, 14.904], [7.572, 2.928, 22.252], [3.48, 8.181, 22.682], [4.911, 4.683, 21.146], [3.824, 4.698, 17.486], [6.545, 6.414, 18.565], [1.077, 2.925, 20.684], [3.795, 2.932, 20.867], [9.003, 8.195, 17.148], [3.851, 1.366, 16.474], [5.22, 6.24, 16.979], [4.91, 8.185, 21.144], [4.912, 1.183, 21.146], [10.388, 2.837, 17.145], [1.036, 8.182, 22.643], [8.718, 4.678, 22.684], [7.842, 6.337, 16.895], [10.165, 8.181, 21.168], [7.65, 4.614, 18.716], [10.445, 1.184, 19.067], [10.211, 9.953, 17.086], [1.036, 1.183, 22.643], [8.722, 1.178, 22.684], [9.644, 4.562, 15.26], [9.05, 6.431, 20.874], [3.478, 4.683, 22.681], [2.351, 1.066, 18.023], [2.455, 3.361, 16.702], [9.224, 6.307, 14.204], [4.403, 8.301, 13.462], [7.63, 8.21, 18.612], [9.228, 9.731, 13.868], [0.871, 3.498, 15.491], [0.806, 10.101, 14.027], [0.338, 7.549, 14.08], [2.556, 1.315, 14.971], [6.564, 6.803, 15.455], [1.033, 6.631, 12.322], [0.081, 2.091, 14.398], [2.677, 6.309, 17.0], [6.533, 9.73, 15.158], [7.166, 9.764, 10.582], [8.697, 2.798, 14.748]]}, "structure_after_r2SCAN": {"cell_angstrom": [10.5, 10.5, 28.0], "elements": "Si Si Si O O Si O Si O O O O O Si O Si O Si O O O Si O O Si O O O O O Si Si Si O Si Si O Si O O O O Si O Si O O O O O Si Si O O O Si Si O O O Si O O Si O O O O O O O O Hf O O O Hf O O O O O O O O O O O Hf Hf O O O O Hf O Hf Hf Hf Hf Hf O O O O Hf O Hf O Hf Hf O O O O Hf O O Hf O Hf Hf Hf O O Hf Hf O Hf Hf O O O O Hf O O O O O O O O O O Mg Mg O Mg Mg O O O Mg Mg O O Mg O Mg", "tags": "1000001001111010101000100000111111001100000110100011111111101111011010001222122122122221111112211121212112121222112111222112211122122121112212211111111111111111", "positions_angstrom": [[6.444, 4.696, 12.881], [4.351, 6.326, 8.897], [2.448, 8.462, 8.049], [2.838, 4.144, 6.208], [7.627, 9.33, 5.351], [5.653, 1.527, 7.798], [5.096, 0.848, 9.108], [7.677, 0.293, 6.045], [6.146, 0.677, 6.478], [3.592, 3.409, 11.194], [9.455, 5.875, 12.164], [3.921, 6.08, 10.463], [4.89, 5.057, 12.694], [7.079, 5.138, 6.151], [6.072, 1.213, 12.057], [1.261, 4.443, 6.458], [1.169, 3.461, 10.424], [0.442, 7.311, 6.399], [4.423, 9.863, 10.964], [1.574, 8.473, 6.665], [0.241, 3.421, 5.657], [9.214, 2.897, 5.974], [6.663, 3.237, 13.656], [8.537, 1.519, 5.314], [8.112, 7.9, 5.981], [5.745, 7.101, 8.739], [7.882, 7.853, 7.602], [10.353, 6.924, 7.85], [9.342, 4.346, 9.909], [2.157, 8.853, 15.398], [0.089, 7.601, 9.308], [8.741, 9.987, 10.476], [8.555, 5.326, 10.957], [0.576, 6.201, 10.121], [7.291, 6.694, 8.591], [4.309, 4.074, 6.887], [6.03, 9.26, 12.837], [5.996, 10.162, 11.506], [3.362, 9.729, 8.396], [4.557, 2.524, 7.199], [8.149, 4.062, 5.589], [8.451, 0.153, 7.463], [8.473, 1.536, 8.331], [9.502, 8.677, 9.781], [3.785, 0.141, 9.658], [7.405, 5.312, 7.743], [1.466, 8.437, 9.326], [3.285, 7.091, 7.963], [7.002, 2.208, 8.401], [9.685, 7.836, 5.546], [3.601, 4.982, 11.682], [6.322, 1.612, 13.618], [8.008, 6.547, 10.011], [7.239, 4.534, 11.486], [7.741, 0.98, 14.193], [1.156, 1.228, 13.72], [1.345, 8.7, 14.015], [9.051, 0.935, 9.728], [9.142, 10.023, 11.977], [4.376, 4.826, 8.321], [2.293, 2.453, 10.991], [7.084, 5.826, 13.802], [2.65, 1.228, 9.983], [0.404, 4.583, 9.574], [0.984, 4.418, 8.078], [2.323, 8.31, 12.788], [2.279, 5.339, 12.467], [9.368, 2.627, 7.571], [1.766, 1.686, 12.301], [7.318, 6.586, 5.416], [1.026, 5.926, 5.821], [5.529, 4.662, 5.961], [0.85, 10.025, 18.206], [3.449, 6.541, 20.508], [5.936, 1.295, 22.267], [3.449, 10.041, 20.51], [6.176, 3.007, 18.177], [5.978, 6.542, 20.31], [0.731, 6.537, 20.331], [4.84, 4.778, 18.699], [5.935, 4.793, 22.264], [3.136, 1.288, 22.328], [7.64, 2.94, 16.52], [8.376, 8.289, 22.33], [0.69, 4.788, 22.287], [5.936, 8.298, 22.26], [8.705, 3.034, 20.516], [4.89, 8.267, 14.936], [5.936, 10.077, 18.204], [3.61, 8.13, 16.595], [4.796, 8.218, 18.54], [10.119, 4.778, 18.612], [7.259, 10.22, 16.648], [5.978, 10.048, 20.306], [1.988, 6.539, 21.911], [2.077, 8.455, 18.116], [0.976, 6.617, 18.188], [8.845, 4.802, 16.993], [9.823, 1.286, 20.81], [8.682, 1.251, 17.164], [7.229, 10.04, 21.895], [10.024, 6.635, 16.795], [0.732, 10.04, 20.33], [4.84, 1.355, 18.633], [10.078, 8.324, 18.683], [1.987, 3.037, 21.91], [7.358, 1.323, 18.594], [9.82, 4.786, 20.813], [4.385, 10.118, 16.795], [7.228, 6.539, 21.897], [1.987, 10.039, 21.911], [8.705, 10.037, 20.514], [8.071, 8.383, 14.909], [4.753, 3.13, 16.662], [5.98, 3.038, 20.308], [1.03, 2.991, 18.198], [2.126, 4.752, 18.591], [5.192, 1.102, 14.654], [7.228, 3.036, 21.897], [3.136, 8.289, 22.327], [4.567, 4.791, 20.791], [3.517, 4.804, 17.138], [6.221, 6.502, 18.233], [0.733, 3.033, 20.328], [3.451, 3.04, 20.512], [8.702, 8.286, 16.899], [3.635, 1.451, 16.269], [4.925, 6.335, 16.625], [4.566, 8.292, 20.789], [4.568, 1.291, 20.79], [10.106, 2.921, 16.791], [0.692, 8.29, 22.288], [8.374, 4.786, 22.328], [7.546, 6.441, 16.605], [9.821, 8.289, 20.813], [7.336, 4.72, 18.415], [10.109, 1.274, 18.709], [9.914, 10.058, 16.712], [0.692, 1.29, 22.288], [8.378, 1.285, 22.329], [9.407, 4.672, 14.985], [8.706, 6.538, 20.518], [3.135, 4.79, 22.326], [2.059, 1.167, 17.748], [2.181, 3.442, 16.39], [9.013, 6.451, 14.028], [4.201, 8.578, 13.082], [7.294, 8.298, 18.33], [9.026, 9.833, 13.799], [0.647, 3.678, 15.167], [0.588, 10.185, 13.804], [0.144, 7.622, 13.894], [2.366, 1.315, 14.781], [6.277, 6.903, 15.133], [0.902, 6.625, 12.248], [-0.063, 2.213, 14.102], [2.372, 6.41, 16.66], [6.298, 9.769, 14.878], [7.091, 9.788, 10.375], [8.571, 2.906, 14.467]]}, "notes_on_the_results": {"known_limit": "The melt's height was fixed by an assumed volume for each oxide, mostly near its crystal's, so the added thickness largely repeats that input, and says little about which volumes suit a glass. Also, the blank's own HfO₂ opens about two Si–O–Si bridges a cell, and leaves about four more oxygens on one Si, so a gain in bridges against the blank needn't mean that a layer makes any. "}, "run_times": ["melt and quench of 2 cells with the learned potential PET-MAD, 64 runs (160 atoms): 1,959 to 4,689 s each on 4 vCPUs (AMD EPYC, Intel Xeon).", "r²SCAN relaxation, 128 runs (160 atoms): 95 to 532 s each on 16 vCPUs (AMD EPYC, Intel Xeon).", "HSE06 single point, 4 runs (160 atoms): 400 to 609 s each on 16 vCPUs (AMD EPYC, Intel Xeon)."]}